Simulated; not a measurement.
{"formula": "Na3DyCl6", "space_group": "P2_1/c", "property": "band gap under pressure", "method": {"name": "r²SCAN+rVV10, from cells of slightly less and more volume with the shape and atoms relaxed, at 0 K", "program": "our DFT code", "known_error": "In our tests of r²SCAN on nine mostly stiff crystals without moments, the gap's dE/d ln V was on average 1.0 eV from the measured one and its dE/dP 7 meV per GPa, though a soft crystal's error per GPa can be many times that; none of those tests used our PAW files with 4f in the core."}, "notes": ["With 4f held in the core, the band edges are those of the other electrons, and the real crystal may have a 4f level between them.", "The remaining notes are on the crystal's structure and ground state.", "Dy is calculated as trivalent, with its 4f electrons held in the core, so their moment and levels are left out. Its PAW file is pslibrary's, regenerated with an added f projector that was set by agreement with VASP.", "The gap in r²SCAN+rVV10 is usually too narrow, but the 4f levels that are left out, above all Pr's and Tb's, can really lie inside a wide gap, and make the real one narrower still."], "caution": "Some of these results are doubtful; see the notes after them.", "values": {"gap_slope_with_pressure_meV_per_GPa": -25.1, "gap_slope_with_log_volume_eV": 0.61, "least_direct_gap_slope_with_log_volume_eV": 0.74, "hydrostatic_bulk_modulus_GPa": 24.5}, "structure": {"cell": {"a": 6.7, "b": 7.226, "c": 11.932, "beta": 122.89}, "sites": [["Na", "2a", 0, 0, 0], ["Na", "4e", 0.2077, 0.0882, 0.7418], ["Dy", "2d", 0.5, 0, 0.5], ["Cl", "4e", 0.1114, 0.1802, 0.4313], ["Cl", "4e", 0.2518, 0.6917, 0.4205], ["Cl", "4e", 0.4052, 0.0625, 0.2576]], "relaxed_in": "r²SCAN+rVV10", "starting_structure": "a measured one from the Crystallography Open Database"}, "ground_state": {"method": "r²SCAN+rVV10", "program": "our DFT code", "energy_above_hull_meV_per_atom": 7, "band_gap_eV": 5.88, "magnetic_order_without_4f_moments": "none"}, "notes_on_the_results": {"notes": ["With 2% less and more volume (steps of 0.02 in ln V), and the shape and atoms relaxed, the pressure changes by +0.51 and −0.47 GPa, which is a bulk modulus of 24.5 GPa. Each 1% of volume changes a by 0.45%, b by 0.19% and c by 0.42%, and the angles too.", "The r²SCAN+rVV10 gap changes by −16 meV when squeezed and by +9 meV when stretched, so dE/d ln V is 0.61 eV and dE/dP is −25.1 meV per GPa. The two sides differ, so that slope is rough.", "The least direct gap changes by −16 meV when squeezed and by +14 meV when stretched, so its dE/d ln V is 0.74 eV and its dE/dP is −30.1 meV per GPa.", "A slope of under 1 eV in the volume is within the method's error, so even its sign is unsure."]}, "run_times": {"this_property": ["Our DFT code, r²SCAN+rVV10 relaxation in a fixed cell, 7 runs (20 atoms, 90 k-points): from 15 s (1 step) to 31 s (4 steps) on 16 vCPUs (AMD EPYC), summing to 3.0 min.", "Our DFT code, r²SCAN+rVV10 single point with band energies, 3 runs (20 atoms, 24 k-points): from 8 s to 15 s (both of those: bands at 38 k-points) on 16 vCPUs (AMD EPYC), summing to 33 s.", "Together these used 57 vCPU-minutes."]}}